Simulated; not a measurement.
{"material": "amorphous SiO₂/largely crystalline HfO₂ with an oxide layer of 50% Lu and 50% Nd", "family": "dipole layers between amorphous silica and largely crystalline hafnia", "design": {"dopant": "Lu", "codopant": "Nd", "share": 50}, "added_cations_1e14_per_cm2": {"Lu": 3.63, "Nd": 3.63}, "method": "Learned potentials made this structure. NEP89 quenched the two films, and PET-MAD relaxed them, and then, with every mass set to 25 u, melted the middle of the stack at 5000 K, held it at 3200 K for 4.5 ps, cooled it to 1400 K in 9 ps and then to 100 K, and relaxed it. r²SCAN in our DFT code at 500 eV (PAW, Γ point, dipole correction) then relaxed it for up to 12 steps, towards 0.12 eV/Å. Atoms tagged 0 stayed where the potentials put them, and those tagged 2 moved as one body. The undoped stacks' and crystalline oxides' values were calculated beforehand in our DFT code, with the same PAW files. A threshold shift is the vacuum step of a blank, which is the same stack with a layer of HfO₂, less this stack's. The learned potential is poor for open 4f shells, so it melted La in place of Nd, and only the DFT relaxation tells the two apart. There Nd is trivalent, with its 4f electrons held in the core, so their levels are left out of the gap.", "check_against_measurements": "This method missed its check: for six elements, differences between mean shifts were 0.32 V off, where 0.25 was allowed and predicting no change gives 0.44. That supports a large change's direction, and not its size. The other quantities are unchecked. No measured shift was compared for Lu. No measured shift was compared for Nd.", "limits": "There is no silicon channel, gate metal or fixed charge, and the layer was put at the interface by hand. The potentials have no explicit long-range electrostatics. PET-MAD's energies favour large dipoles more than r²SCAN's do, so it probably exaggerates differences between layers. The slab's free faces can set its gap. The melt's height is fixed by an assumed volume for each oxide, which the added thickness mostly repeats.", "note": "This is one small glass. Its step scatters from glass to glass by 0.6 to 1.2 V, depending on the layer, so only the mean of many is a prediction. A state's shares are as our DFT code divides it among the atoms, and another division would give other shares.", "caution": "Some of these results are doubtful; see the notes after them.", "zero_of_the_shifts": "The blank only adds HfO₂ to HfO₂, which should shift nothing, yet its vacuum step lies 0.26 ± 0.05 V from that of the stack with no layer, for an unknown cause. So the zero of these shifts is unsure by about that much, and those from the blank were mostly more negative than the measured ones.", "threshold_shift_of_all_cells_V": {"mean": -0.295, "standard_error": 0.064, "cells": 128, "mean_from_the_stack_with_no_layer": -0.03}, "r2SCAN": {"vacuum_step_hafnia_less_silica_eV": -1.569, "slab_gap_eV": 3.944, "highest_filled_state_shares": {"O": 0.92, "Si": 0.01, "Hf": 0.01, "Lu": 0.05, "Nd": 0.02}, "lowest_empty_state_shares": {"O": 0.39, "Si": 0.0, "Hf": 0.6, "Lu": 0.0, "Nd": 0.0}, "threshold_shift_V": 0.603, "largest_force_left_eV_per_angstrom": 0.114, "dopants": {"Lu": {"effective_coordination_number": 4.84, "oxygen_bond_angstrom": 2.189, "share_of_its_oxygens_on_Si": 0.42, "share_of_its_oxygens_on_Hf": 0.58}, "Nd": {"effective_coordination_number": 4.89, "oxygen_bond_angstrom": 2.362, "share_of_its_oxygens_on_Si": 0.76, "share_of_its_oxygens_on_Hf": 0.24}}, "Si_O_Si_bridges": 39, "oxygens_on_one_Si": 18, "O_O_bonds": 0}, "HSE06_on_that_structure": {"vacuum_step_hafnia_less_silica_eV": -1.712, "slab_gap_eV": 4.991}, "structure_from_the_learned_potentials": {"cell_angstrom": [10.5, 10.5, 29.0], "elements": "O Si Si Si O O O Si O O O O O O O Si O O Si Si O O Si O O Si O O Si O Si O Si O Si O O O Si O O O O O Si Si O O O Si O O O O Si O O Si O O O O O Si O Si O Si Si Si O O O O Hf O O O Hf Hf O Hf O Hf Hf O O Hf O O O O Hf O O O O Hf Hf O O O Hf O O Hf O O O O Hf O Hf Hf O O Hf Hf Hf O O O O O O O O O Hf O O Hf Hf Hf Hf O O O O Hf O O O O O O Lu O O Lu Lu O Nd O O O Nd O Nd O Lu O Nd O", "tags": "00010101100101010011101101110001011110000001000010010101011110101100010112121211111222221212111212222222112122211212121121221211112122121122211111111111111111111111", "positions_angstrom": [[7.743, 0.365, 5.431], [9.655, 6.299, 8.05], [7.18, 1.645, 6.306], [8.422, 6.998, 10.879], [1.966, 5.513, 5.634], [2.35, 3.385, 9.519], [10.245, 7.582, 7.265], [2.145, 9.722, 10.174], [0.646, 9.319, 10.598], [6.762, 8.245, 5.237], [7.498, 1.3, 7.884], [0.164, 2.384, 10.696], [8.402, 5.485, 7.4], [6.745, 0.107, 12.682], [0.429, 5.288, 7.972], [9.549, 1.962, 11.818], [3.124, 0.401, 6.658], [3.268, 7.054, 7.396], [10.199, 9.327, 11.911], [1.152, 7.513, 17.187], [4.727, 7.131, 12.093], [9.973, 4.476, 5.68], [5.498, 6.385, 10.877], [1.009, 6.048, 17.984], [5.882, 6.712, 7.224], [9.077, 6.889, 15.563], [5.864, 4.874, 11.177], [7.217, 10.314, 10.021], [1.796, 0.036, 7.528], [5.55, 1.588, 6.107], [4.544, 6.226, 7.982], [8.966, 8.352, 11.577], [3.195, 3.532, 8.074], [9.287, 6.746, 9.531], [2.292, 2.83, 14.188], [3.884, 2.468, 14.437], [8.46, 7.887, 14.492], [1.057, 1.199, 8.422], [6.973, 10.341, 8.433], [4.412, 6.795, 5.098], [4.245, 4.676, 7.6], [9.366, 8.758, 5.246], [4.045, 2.17, 8.183], [8.702, 5.696, 11.818], [7.913, 9.271, 5.826], [8.308, 4.665, 6.002], [7.144, 5.593, 5.199], [2.264, 9.379, 8.573], [1.433, 3.195, 15.567], [2.872, 6.86, 5.818], [5.365, 10.351, 8.075], [4.57, 6.495, 9.549], [7.734, 9.245, 7.475], [3.259, 9.058, 11.138], [6.051, 6.814, 5.612], [9.716, 5.491, 15.018], [7.751, 3.126, 5.976], [6.803, 0.853, 11.238], [9.707, 0.387, 12.186], [0.42, 8.893, 13.259], [7.971, 2.081, 11.271], [1.903, 3.441, 7.062], [7.834, 6.6, 16.639], [0.908, 4.65, 6.539], [10.247, 7.746, 16.376], [3.305, 7.875, 12.332], [0.64, 10.018, 6.557], [0.274, 8.526, 6.066], [4.538, 0.976, 7.225], [1.484, 2.022, 9.793], [1.712, 7.989, 5.428], [2.359, 0.834, 10.547], [5.937, 5.73, 18.235], [2.224, 5.707, 22.081], [10.347, 2.047, 19.645], [10.197, 2.212, 21.874], [9.187, 0.131, 19.184], [2.224, 9.208, 22.084], [4.546, 2.234, 19.768], [4.631, 5.771, 19.84], [8.511, 5.355, 19.128], [10.376, 5.832, 19.705], [3.582, 1.949, 17.653], [3.69, 9.206, 23.481], [6.354, 0.463, 22.38], [7.47, 2.215, 22.082], [4.942, 5.713, 21.897], [6.354, 7.461, 22.38], [5.285, 7.385, 15.679], [4.985, 0.46, 23.854], [1.007, 0.418, 20.219], [7.8, 3.963, 23.898], [10.46, 9.161, 19.792], [3.54, 4.06, 19.415], [0.571, 3.953, 20.111], [7.467, 9.213, 22.085], [4.361, 4.317, 16.419], [3.69, 2.206, 23.482], [8.947, 2.212, 23.462], [10.239, 7.462, 23.829], [7.799, 0.464, 23.897], [10.195, 5.711, 21.874], [3.689, 5.707, 23.479], [4.942, 9.212, 21.898], [0.94, 7.421, 20.35], [3.929, 8.832, 15.744], [2.542, 7.456, 23.898], [8.582, 2.516, 18.788], [2.542, 3.957, 23.897], [4.985, 7.458, 23.855], [1.11, 0.457, 22.362], [5.055, 0.002, 15.115], [5.924, 5.471, 15.873], [1.11, 3.956, 22.36], [3.743, 7.481, 19.631], [2.542, 0.456, 23.902], [7.183, 3.96, 18.585], [8.947, 5.71, 23.462], [2.397, 0.304, 18.017], [3.61, 0.418, 19.795], [10.24, 3.958, 23.83], [9.167, 7.724, 19.282], [10.237, 0.461, 23.83], [4.985, 3.96, 23.856], [6.217, 7.39, 20.248], [4.943, 2.213, 21.899], [6.15, 0.477, 20.207], [1.783, 1.39, 13.542], [4.854, 9.182, 19.618], [4.063, 9.512, 17.753], [2.225, 2.205, 22.084], [7.402, 7.254, 18.55], [1.109, 7.458, 22.36], [8.946, 9.211, 23.462], [7.36, 0.626, 18.497], [7.469, 5.712, 22.083], [5.375, 1.54, 11.131], [6.016, 3.966, 20.289], [7.8, 7.461, 23.896], [6.354, 3.962, 22.38], [10.195, 9.211, 21.874], [6.586, 4.666, 14.213], [2.266, 10.324, 16.085], [7.161, 0.949, 16.561], [1.185, 8.909, 18.164], [6.676, 9.146, 18.351], [0.764, 10.426, 14.614], [6.865, 7.224, 10.556], [9.472, 0.844, 15.134], [2.492, 3.813, 17.38], [5.194, 2.098, 16.174], [2.015, 4.0, 13.136], [9.318, 3.021, 15.517], [5.958, 2.245, 18.374], [3.426, 8.806, 13.68], [2.073, 6.899, 12.208], [7.46, 9.903, 14.746], [2.424, 7.492, 16.24], [4.14, 0.625, 12.852], [9.447, 3.062, 13.028], [7.328, 4.148, 12.362], [7.177, 3.841, 16.606], [0.476, 5.552, 12.91], [1.022, 1.99, 18.071]]}, "structure_after_r2SCAN": {"cell_angstrom": [10.5, 10.5, 29.0], "elements": "O Si Si Si O O O Si O O O O O O O Si O O Si Si O O Si O O Si O O Si O Si O Si O Si O O O Si O O O O O Si Si O O O Si O O O O Si O O Si O O O O O Si O Si O Si Si Si O O O O Hf O O O Hf Hf O Hf O Hf Hf O O Hf O O O O Hf O O O O Hf Hf O O O Hf O O Hf O O O O Hf O Hf Hf O O Hf Hf Hf O O O O O O O O O Hf O O Hf Hf Hf Hf O O O O Hf O O O O O O Lu O O Lu Lu O Nd O O O Nd O Nd O Lu O Nd O", "tags": "00010101100101010011101101110001011110000001000010010101011110101100010112121211111222221212111212222222112122211212121121221211112122121122211111111111111111111111", "positions_angstrom": [[7.743, 0.365, 5.431], [9.655, 6.299, 8.05], [7.18, 1.645, 6.306], [8.503, 6.837, 10.928], [1.966, 5.513, 5.634], [2.379, 3.349, 9.535], [10.245, 7.582, 7.265], [2.176, 9.621, 10.185], [0.695, 9.107, 10.542], [6.762, 8.245, 5.237], [7.498, 1.3, 7.884], [0.255, 2.345, 10.712], [8.402, 5.485, 7.4], [6.973, -0.088, 12.661], [0.429, 5.288, 7.972], [9.651, 1.755, 11.76], [3.124, 0.401, 6.658], [3.268, 7.054, 7.396], [10.294, 9.129, 11.877], [1.598, 6.758, 17.095], [4.761, 6.981, 12.082], [9.973, 4.476, 5.68], [5.549, 6.238, 10.878], [1.5, 5.273, 17.883], [5.882, 6.712, 7.224], [9.447, 6.33, 15.476], [5.889, 4.718, 11.158], [7.274, 10.202, 9.994], [1.796, 0.036, 7.528], [5.55, 1.588, 6.107], [4.544, 6.226, 7.982], [9.0, 8.194, 11.661], [3.195, 3.532, 8.074], [9.323, 6.722, 9.54], [2.63, 2.334, 14.231], [4.221, 1.942, 14.468], [8.783, 7.439, 14.566], [1.057, 1.199, 8.422], [6.973, 10.341, 8.433], [4.412, 6.795, 5.098], [4.245, 4.676, 7.6], [9.366, 8.758, 5.246], [4.045, 2.17, 8.183], [8.841, 5.479, 11.766], [7.913, 9.271, 5.826], [8.308, 4.665, 6.002], [7.144, 5.593, 5.199], [2.264, 9.379, 8.573], [1.787, 2.57, 15.646], [2.872, 6.86, 5.818], [5.365, 10.351, 8.075], [4.628, 6.445, 9.552], [7.734, 9.245, 7.475], [3.249, 8.91, 11.185], [6.051, 6.814, 5.612], [10.1, 5.027, 14.742], [7.751, 3.126, 5.976], [6.911, 0.697, 11.25], [9.806, 0.192, 12.056], [0.541, 8.704, 13.2], [8.087, 1.922, 11.203], [1.903, 3.441, 7.062], [8.258, 5.834, 16.536], [0.908, 4.65, 6.539], [10.642, 7.024, 16.388], [3.29, 7.635, 12.308], [0.64, 10.018, 6.557], [0.274, 8.526, 6.066], [4.538, 0.976, 7.225], [1.56, 1.949, 9.794], [1.712, 7.989, 5.428], [2.378, 0.728, 10.532], [6.476, 4.917, 18.168], [2.775, 4.863, 22.01], [10.83, 1.212, 19.577], [10.748, 1.368, 21.804], [9.704, -0.685, 19.145], [2.776, 8.364, 22.013], [5.093, 1.423, 19.717], [5.188, 4.95, 19.782], [9.062, 4.511, 18.985], [10.904, 5.01, 19.627], [4.089, 1.181, 17.708], [4.242, 8.362, 23.41], [6.906, -0.38, 22.308], [8.021, 1.371, 22.011], [5.494, 4.869, 21.826], [6.906, 6.618, 22.309], [5.589, 6.688, 15.652], [5.537, -0.384, 23.783], [1.545, -0.419, 20.133], [8.352, 3.12, 23.827], [10.966, 8.326, 19.73], [4.067, 3.258, 19.457], [1.096, 3.128, 20.025], [8.019, 8.369, 22.014], [4.784, 3.601, 16.511], [4.242, 1.362, 23.41], [9.498, 1.368, 23.391], [10.791, 6.618, 23.758], [8.35, -0.379, 23.826], [10.747, 4.867, 21.803], [4.24, 4.863, 23.408], [5.493, 8.368, 21.827], [1.475, 6.588, 20.285], [4.312, 8.214, 15.682], [3.094, 6.612, 23.827], [9.1, 1.691, 18.66], [3.094, 3.113, 23.826], [5.537, 6.614, 23.784], [1.662, -0.387, 22.291], [5.435, -0.616, 14.998], [6.262, 4.831, 15.886], [1.662, 3.113, 22.289], [4.3, 6.658, 19.565], [3.093, -0.388, 23.831], [7.704, 3.136, 18.45], [9.498, 4.867, 23.391], [2.885, -0.472, 18.087], [4.165, -0.406, 19.807], [10.792, 3.114, 23.759], [9.69, 6.877, 19.26], [10.789, -0.382, 23.759], [5.537, 3.116, 23.785], [6.771, 6.523, 20.197], [5.494, 1.37, 21.828], [6.698, -0.327, 20.145], [2.144, 0.903, 13.553], [5.388, 8.368, 19.542], [4.553, 8.746, 17.706], [2.776, 1.362, 22.013], [7.937, 6.435, 18.495], [1.661, 6.614, 22.289], [9.497, 8.367, 23.391], [7.874, -0.191, 18.423], [8.02, 4.868, 22.012], [5.475, 1.362, 11.238], [6.592, 3.138, 20.211], [8.352, 6.617, 23.825], [6.906, 3.118, 22.309], [10.747, 8.368, 21.804], [6.81, 4.165, 14.158], [2.71, 9.675, 16.148], [7.521, 0.036, 16.523], [1.681, 8.103, 18.124], [7.195, 8.31, 18.345], [1.186, 9.953, 14.697], [6.938, 7.054, 10.641], [9.842, 0.405, 15.039], [2.933, 3.044, 17.461], [5.64, 1.377, 16.16], [2.239, 3.546, 13.263], [9.764, 2.619, 15.335], [6.486, 1.44, 18.303], [3.438, 8.469, 13.713], [2.106, 6.606, 12.135], [7.946, 9.498, 14.525], [2.824, 6.827, 16.102], [4.43, 0.155, 12.943], [9.604, 2.793, 13.006], [7.413, 3.916, 12.235], [7.635, 3.033, 16.454], [0.69, 4.989, 12.654], [1.548, 1.202, 18.07]]}, "notes_on_the_results": {"known_limit": "Where our DFT code holds a lanthanide's 4f shell in the core, it uses pslibrary's PAW files with an added f projector. That projector was set by agreement with VASP, so a repeat in VASP isn't wholly independent. "}, "run_times": ["melt and quench of 2 cells with the learned potential PET-MAD, 64 runs (164 atoms): 2,451 to 6,297 s each on 4 vCPUs (AMD EPYC, Intel Xeon).", "r²SCAN relaxation in our DFT code, 128 runs (164 atoms): 128 to 1,250 s each on 16 vCPUs (AMD EPYC, Intel Xeon).", "HSE06 single point in our DFT code, 4 runs (164 atoms): 422 to 1,020 s each on 16 vCPUs (AMD EPYC, Intel Xeon)."]}